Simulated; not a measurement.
{"formula": "ScFeCo4", "space_group": "F-43m", "property": "magnetocrystalline anisotropy and orbital moments", "method": {"name": "r²SCAN with spin–orbit coupling, by second variation with a local stand-in for r²SCAN's exchange–correlation kernel in the spins' response", "program": "dft", "known_error": "We haven't tested its orbital moments against measurements."}, "notes": ["Orbital moments are means over a site's atoms, within atomic spheres, in second variation, and positive where parallel to the atom's spin.", "The finest k-mesh has 512 points, with 54 empty bands and a smearing of 0.1 eV.", "The remaining notes are on the crystal's structure and ground state.", "r²SCAN puts the magnetic metals Cr, Fe and Co too low in energy beside many of their compounds, so one that has been made can seem unstable, most of all where that element is among its competing phases.", "r²SCAN can give a metal moments that are too large, or that the real one lacks, and can choose the wrong order."], "structure": {"cell": {"a": 6.719}, "sites": [["Sc", "4a", 0, 0, 0], ["Fe", "4c", 0.25, 0.25, 0.25], ["Co", "16e", 0.6246, 0.6246, 0.6246]], "relaxed_in": "r²SCAN", "starting_structure": "a calculated one from the Alexandria database"}, "values": {"anisotropy_constant_MJ_per_m3": null, "spin_magnetisation_T": 1.41, "orbital_moments_μB": {"spins along a": {"Sc": -0.016, "Fe": 0.075, "Co": 0.087}}}, "ground_state": {"method": "r²SCAN", "program": "dft", "energy_above_hull_meV_per_atom": 69, "magnetic_order": "ferromagnetic"}, "notes_on_the_results": {"notes": ["Spin–orbit coupling is added to the collinear state by second variation. In r²SCAN the spin moments within atomic spheres are Sc −0.38, Fe 3.20, Co 1.81 μB.", "The crystal and its order are cubic, so to second order in the coupling no direction is favoured. The fourth-order constant that is left isn't calculated. In a metal it is usually some hundredths of a MJ/m³, but can be much more where an atom has a large orbital moment."]}, "run_times": {"this_property": ["r²SCAN single point with force-theorem magnetic anisotropy (6 atoms, 8×8×8 k-mesh, spin-polarised): 34 s on 4 vCPUs (AMD EPYC)."]}}